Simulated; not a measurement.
{"formula": "CaMg2Bi2", "space_group": "P-3m1", "property": "point defect", "of": {"defect": "Mg vacancy"}, "method": {"name": "r²SCAN+rVV10 supercell at one k-point, searched from several starting structures in PBEsol, corrected for its size, and set against HSE06's band edges", "program": "VASP 6.6.1, with our DFT code for the band edges and the permittivity, and pydefect 0.10.1 for the correction", "known_error": "This sort of defect wasn't checked systematically, but donors' levels deeper than 0.1 eV were 0.4 eV from measured ones on average, and anion vacancies' 0.6 eV; formation energies were 0.5 eV off for Schottky and Frenkel pairs, nearly all in halides, and a like calculation of neutral oxygen vacancies was 0.8 eV off."}, "notes": ["Charges from +2 to −2 were calculated, in a supercell of 50 atoms whose images lie 11.2 Å apart. There, at one mean-value k-point, away from Γ, VASP relaxed 15 defect structures with PBEsol, and then, with r²SCAN+rVV10, the best at each charge that the defect held. A relaxation stops, often at its first step in the second functional, once it is predicted to gain under 4 meV more in the first or 8 meV in the second, and that gain is counted. One that runs out of steps may have up to 50 meV left. The size correction (after Kumagai and Oba) uses a static permittivity of 16.1 to 18.0 by axis.", "At a charge of 0 or above, the vacancy's holes can bond the anions around it in many ways. So further starting structures brought those anions together, or moved one towards the empty site. The most promising new structures, if any, were also relaxed in r²SCAN+rVV10, and count where it finds them clearly lower. A still lower one isn't ruled out.", "The remaining notes are on the crystal's structure and ground state.", "The ground state's two gaps alone don't show whether spin–orbit coupling has inverted the bands.", "Without spin–orbit coupling, the gap in r²SCAN+rVV10 of a compound of Pb, Bi or Po can be far wider than the real one, as it is in PbTe and Bi₂Te₃.", "With spin–orbit coupling a gap in r²SCAN+rVV10 is usually too narrow, unless the bands are inverted, so it needn't be nearer the real one than the gap without."], "caution": "Some of these results are doubtful; see the notes after them.", "values": {"host_band_gap_eV": 1.12, "stable_charges": [0, -1, -2], "transition_levels": [{"charges": "0/-1", "above_valence_band_eV": 0.01, "below_conduction_band_eV": 1.1, "kind": "shallow acceptor"}, {"charges": "-1/-2", "above_valence_band_eV": 0.06, "below_conduction_band_eV": 1.06, "kind": "shallow acceptor"}], "formation_energy_with_fermi_level_at_valence_band_top_eV": {"0": 1.49, "-1": 1.51, "-2": 1.57}, "formation_energy_with_fermi_level_in_mid_gap_eV": 0.45, "growth_for_these_energies": {"favours_the_defect": "most", "chemical_potentials_from_elements_at_0_K_eV": {"Mg": -0.78}, "in_equilibrium_with": ["solid CaBi₂ from the Materials Project"]}, "opposite_growth": {"chemical_potentials_from_elements_at_0_K_eV": {"Mg": 0.0}, "in_equilibrium_with": ["elemental Mg"], "adds_to_formation_energy_eV": 0.78}}, "structure": {"cell": {"a": 4.735, "c": 7.652}, "sites": [["Ca", "1a", 0, 0, 0], ["Mg", "2d", "1/3", "2/3", 0.3715], ["Bi", "2d", "1/3", "2/3", 0.7591]], "relaxed_in": "r²SCAN+rVV10", "starting_structure": "a measured one from the Crystallography Open Database"}, "ground_state": {"method": "r²SCAN+rVV10", "program": "our DFT code", "energy_above_hull_meV_per_atom": 0, "magnetic_order": "none"}, "notes_on_the_results": {"notes": ["Aligned by the mean electrostatic potential, HSE06's valence-band top lies 0.13 eV below r²SCAN+rVV10's, and its conduction-band bottom 0.01 eV below r²SCAN+rVV10's, whose gap is 1.00 eV with the supercell's settings. These values leave out spin–orbit coupling, which narrows the ground state's gap by 0.58 eV. Unless it is said below, a deep level stays put while those edges move, so its depth changes by that edge's shift.", "The level (0/−1) is shallow: no deeper state of its hole was found by a search that began in PBEsol, and a hydrogen-like model with a calculated band mass of 0.29 free-electron masses binds it by roughly 0.014 eV. The level (−1/−2) is shallow: no deeper state of its hole was found by a search that began in PBEsol, and a hydrogen-like model with a calculated band mass of 0.29 free-electron masses binds it by roughly 0.058 eV.", "At a charge of −2, its 4 nearest Bi (at first 2.91 to 2.97 Å away) move by up to 0.2 Å outwards and 0.1 Å inwards, and its 3 nearest Mg (at first 3.37 Å away) move about 0.2 Å inwards.", "With the Fermi level at the valence-band top, the formation energy is 2.66 eV at a charge of +2. By these runs that charge is never stable, and in a larger cell the defect may not keep it.", "With the Fermi level less than 0.33 eV below the conduction-band bottom its energy is below zero, so it would form until it had pushed the Fermi level back."]}, "run_times": {"this_property": ["Our DFT code, r²SCAN single point, 2 runs (5 atoms): 6 s (75 k-points) and 9 s (288 k-points) on 4 vCPUs (Intel Xeon).", "Our DFT code, r²SCAN single point with band energies, 3 runs (5 atoms): from 6 s (75 k-points, bands at 25 k-points) to 10 s (75 k-points, bands at 68 k-points) on 4 vCPUs, summing to 22 s.", "Our DFT code, HSE06 single point (5 atoms, 144 k-points): 21 s on 16 vCPUs (AMD EPYC).", "Our DFT code, r²SCAN DFPT Γ-point phonons, permittivity and Born charges with their ground state (5 atoms, 196 k-points, further k-points of its own for the field's response): 39 s on 16 vCPUs (AMD EPYC).", "pydefect, finite-size charge corrections, 10 runs: 2 to 4 s each on 4 vCPUs, summing to 26 s.", "Its runs, timed or not, include those on the perfect crystal, and any on an element, but not those behind its hull of competing phases."]}}